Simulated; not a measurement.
{"formula": "Ga2O3", "space_group": "Pbcn", "property": "point defect", "of": {"defect": "N on O's site", "site": ["O", "8d", 0.1538, 0.3925, 0.3971]}, "method": {"name": "HSE06 supercell at one k-point, with the atoms held where r²SCAN left them after a search in PBEsol, and corrected for its size", "program": "VASP 6.6.1, with our DFT code for the band gap and the permittivities, and pydefect 0.10.1 for the correction"}, "notes": ["The remaining notes are on the crystal's structure and ground state.", "The gap in r²SCAN is typically 20 to 30% too narrow, by our tests."], "caution": "Some of these results are doubtful; see the notes after them.", "structure": {"cell": {"a": 7.351, "b": 4.996, "c": 5.11}, "sites": [["Ga", "8d", 0.1138, 0.2473, 0.0286], ["O", "4c", 0, 0.9525, 0.25], ["O", "8d", 0.1538, 0.3925, 0.3971]], "relaxed_in": "r²SCAN", "starting_structure": "a calculated one from the Materials Cloud three-dimensional crystals database, as copied in the data set Massive Atomic Diversity"}, "values": {"host_band_gap_eV": 4.3, "stable_charges": [3, 1, 0, -1], "further_charges_may_be_stable": true, "transition_levels": [{"charges": "+3/+1", "above_valence_band_eV": 1.43, "below_conduction_band_eV": 2.86}, {"charges": "+1/0", "above_valence_band_eV": 1.85, "below_conduction_band_eV": 2.44}, {"charges": "0/-1", "above_valence_band_eV": 2.19, "below_conduction_band_eV": 2.1}]}, "measured": ["Measured on Ga2O3 (β, C2/m): defect level above the valence band 0.165 eV (film, for N, acceptor)."], "ground_state": {"method": "r²SCAN", "program": "our DFT code", "energy_above_hull_meV_per_atom": 77, "magnetic_order": "none"}, "notes_on_the_results": {"notes": ["Charges from +3 to −1 were calculated, in a supercell of 80 atoms whose images lie 10.0 Å apart. There, at one mean-value k-point, away from Γ, VASP relaxed 18 defect structures with PBEsol, and then, with r²SCAN, the best at each charge that the defect held. A relaxation stops, often at its first step in the second functional, once it is predicted to gain under 4 meV more in the first or 8 meV in the second, and that gain is counted. One that runs out of steps may have up to 50 meV left. The size correction (after Kumagai and Oba) uses a static permittivity of 13.2 to 19.3 by axis. Of two sites it is on the one that is lowest at a charge of −1, by 0.25 eV in PBEsol. Its other charges were started only there, and on another site its levels may differ.", "VASP then ran HSE06 on five of the defect's structures and on the perfect cell, with the atoms held. Those are the states that were stable in r²SCAN or might become so, and the hybrid hasn't tested any other charge. The valence-band top is the perfect cell's highest level, moved by r²SCAN's step from its k-point to the true top, and the gap of 4.3 eV is HSE06's by our DFT code.", "As the Fermi level rises through the gap, the defect's charge goes from +3 to +1, then 0, then −1. (+3/+1) lies 1.43 eV above the valence-band top and 2.86 eV below the conduction-band bottom. It takes more than one electron at once, but there the charge +2 lies 0.08 eV higher, so near that a negative U isn't shown. (+1/0) lies 1.85 eV above the valence-band top and 2.44 eV below the conduction-band bottom. (0/−1) lies 2.19 eV above the valence-band top and 2.10 eV below the conduction-band bottom.", "Counting from the valence-band top, the study from r²SCAN's energies, in the same gap, has (+3/+2) at 1.23 eV; (+2/+1) at 1.37 eV; (+1/0) at 1.63 eV; (0/−1) at 2.32 eV.", "At a charge of −1, it has 4 Ga at 1.90 to 2.00 Å, where O had 4 Ga at 1.94 to 2.13 Å. At a charge of 0, with one unpaired electron and 72% of the atoms' spin on one N, it has 4 Ga at 1.94 to 2.33 Å, where O had 4 Ga at 1.94 to 2.13 Å. At a charge of +1, it has 1 O at 1.57 Å and 3 Ga at 1.88 to 2.06 Å, where O had 4 Ga at 1.94 to 2.13 Å (of which 1 Ga is now 2.93 Å away), and lies 0.7 Å off the site. At a charge of +3, it has 2 O at 1.46 to 1.49 Å and 1 Ga at 1.94 Å, where O had 4 Ga at 1.94 to 2.13 Å (of which 3 Ga are now 2.16 to 2.84 Å away), and lies 0.9 Å off the site, and 2 O atoms have moved 0.6 to 0.8 Å towards the defect's site.", "At a charge of +3, HSE06 leaves a force of 0.8 eV/Å, net of any in the perfect cell, on an atom, so that state might gain up to some tenths of an eV by relaxing.", "No charge more positive than +3 was calculated, though it may reach one, so a level may be missing. Only the nearest neighbours are listed, so longer bonds may be left out.", "HSE06 often makes so wide a gap too narrow, by a few tenths of an eV or, in the widest, by over 2 eV, so levels may lie further from one edge or both than is given, and one just inside the true gap may be missed.", "The remaining notes are on the crystal's structure and ground state.", "The crystal lies 77 meV per atom above another structure of this formula, a measured one (COD 2004987) in space group C2/m."], "on_the_method": {"known_error": "Only two deep acceptors' levels were checked, which were 0.06 and 0.13 eV deeper than measured."}}, "run_times": {"this_property": ["Our DFT code, r²SCAN single point (20 atoms, 75 k-points): 8 s on 4 vCPUs (AMD EPYC).", "Our DFT code, HSE06 single point with band energies (20 atoms, 36 k-points, bands at 4 k-points): 67 s on 16 vCPUs (AMD EPYC).", "Our DFT code, r²SCAN single point with band energies (20 atoms, 96 k-points, bands at 4 k-points): 11 s on 4 vCPUs (AMD EPYC).", "Our DFT code, r²SCAN DFPT Γ-point phonons, permittivity and Born charges with their ground state (20 atoms, 75 k-points, further k-points of its own for the field's response): 37 s on 16 vCPUs (AMD EPYC).", "pydefect, finite-size charge corrections, 24 runs: 2 to 3 s each on 4 vCPUs (AMD EPYC), summing to 58 s.", "Its runs, timed or not, include those on the perfect crystal, and the semilocal search for the defect's structures."]}}